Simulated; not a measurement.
{"formula": "Nb2Rh3Zn", "space_group": "P4/mmm", "property": "electric field gradients and quadrupole couplings", "method": {"name": "r²SCAN", "program": "dft", "known_error": "In our tests on 74 crystals, 83 quadrupole couplings of various elements lay typically 10% from the measured ones, and within 25% four times in five, though small ones can be far off."}, "notes": ["The gradients are for atoms at rest. Vzz is the tensor's principal value of largest size. A coupling is the size of eQVzz/h, for the isotope's tabulated quadrupole moment Q (Stone, IAEA, INDC(NDS)-0833, 2021). A site's number counts its element's sites in the structure's order."], "caution": "Some of these results are doubtful; see the notes after them.", "values": {"sites": {"Nb": {"Vzz_1e21_V_per_m2": -0.15, "asymmetry": 0.0, "Vzz_axis": "along c", "isotope": "93Nb", "quadrupole_coupling_size_MHz": 1.17, "highest_NQR_line_MHz": 0.195}, "Rh1": {"Vzz_1e21_V_per_m2": 4.27, "asymmetry": 0.0}, "Rh2": {"Vzz_1e21_V_per_m2": 2.49, "asymmetry": 0.0}, "Zn": {"Vzz_1e21_V_per_m2": -0.4, "asymmetry": 0.0, "isotope": "67Zn", "quadrupole_coupling_size_MHz": 1.19, "highest_NQR_line_MHz": 0.357}}}, "structure": {"cell": {"a": 2.903, "c": 10.613}, "sites": [["Nb", "2g", 0, 0, 0.1789], ["Rh", "1c", 0.5, 0.5, 0], ["Rh", "2h", 0.5, 0.5, 0.3481], ["Zn", "1b", 0, 0, 0.5]], "relaxed_in": "r²SCAN", "starting_structure": "a calculated one from the Alexandria database"}, "ground_state": {"method": "r²SCAN", "program": "dft", "energy_above_hull_meV_per_atom": 69, "magnetic_order": "none"}, "notes_on_the_results": {"notes": ["At Nb, a coarser mesh of k-points changes the gradient by 8%.", "By Löwdin's projections, Nb's d orbitals hold 4.18 electrons, and dxy + dx²−y² − (dxz + dyz)/2 − dz² is +0.19, with z along the axis of Vzz. These counts move charge from anions to cations, so they compare only between sites with like neighbours, and to about 0.03 electron. A positive imbalance makes Vzz more positive, but uneven p orbitals, which aren't counted, often outweigh it.", "At Rh1, Rh2 and Zn, a coarser mesh of k-points may change the gradient by up to a quarter, or by 0.04 × 10²¹ V/m² where it is small."]}, "run_times": {"this_property": ["r²SCAN single point with electric field gradients (6 atoms, 4,410 k-points): 12 s on 16 vCPUs (AMD EPYC).", "r²SCAN single point with electric field gradients (6 atoms, 2,048 k-points): 24 s on 4 vCPUs (Intel Xeon).", "r²SCAN single point (6 atoms, 972 k-points): 17 s on 4 vCPUs (Intel Xeon).", "Together these used 5.9 vCPU-minutes."]}}